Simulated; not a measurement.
{"formula": "WMo3Se4S4", "space_group": "P3m1", "property": "surface energy and band edges", "of": {"face": "(0 0 0 1)", "terminations": ["Se, with Mo at 1.68 Å, Se at 3.36 Å, Se at 6.61 Å, Mo at 8.30 Å, Se at 9.98 Å, S at 13.16 Å and W at 14.70 Å beneath it as cut", "S, with Mo at 1.54 Å, S at 3.07 Å and S at 6.18 Å beneath it as cut"]}, "method": {"name": "r²SCAN+rVV10 on a slab, with HSE06 for the band edges that are marked so", "program": "dft", "known_error": "In our tests on ten faces, ionisation energies were on average 0.4 eV off in HSE06 and 0.8 in r²SCAN, and up to 1.1 and 1.7 too low (MgO), and seven faces' affinities 0.3 and 0.4 eV off on average, and up to 0.9 and 1.2; the surface energy is untested."}, "notes": ["Layers, chains or molecules can stay where they began, with forces under the limit, so the outer atoms' moves are unsure.", "The cut breaks no bond between nearest neighbours.", "The slab's two sides differ, so its energy and stress are their means, and any pair of numbers is in the order of the terminations.", "The slab is bare and stoichiometric. A learned potential (PET-OMat) chose its cut, and r²SCAN+rVV10 relaxed it from the crystal's own positions, with its middle held. A reconstruction may have been missed.", "The values leave out spin–orbit coupling."], "caution": "Some of these results are doubtful; see the notes after them.", "structure": {"cell": {"a": 3.235, "c": 25.587}, "sites": [["W", "1a", 0, 0, 0], ["Mo", "1a", 0, 0, 0.4911], ["Mo", "1b", "1/3", "2/3", 0.2416], ["Mo", "1b", "1/3", "2/3", 0.7497], ["Se", "1a", 0, 0, 0.6839], ["Se", "1a", 0, 0, 0.8154], ["Se", "1b", "1/3", "2/3", 0.4254], ["Se", "1b", "1/3", "2/3", 0.5569], ["S", "1a", 0, 0, 0.1815], ["S", "1a", 0, 0, 0.3017], ["S", "1b", "1/3", "2/3", 0.0602], ["S", "1b", "1/3", "2/3", 0.9397]], "relaxed_in": "r²SCAN+rVV10", "starting_structure": "a calculated one from the Alexandria database", "slab": {"atoms": 24, "thickness_A": 51.2, "surface_cell": {"a": 3.23, "b": 3.23, "gamma": 120.0}}}, "values": {"mean_surface_energy_J_per_m2": 0.2, "cleavage_energy_meV_per_A2": 24.9, "ionisation_energy_eV": [5.27, 5.32], "electron_affinity_eV": [4.66, 4.72], "ionisation_energy_hse06_eV": [5.47, 5.5], "electron_affinity_hse06_eV": [4.54, 4.58], "mean_tensile_surface_stress_averaged_over_directions_N_per_m": 0.0, "outer_atoms_move_out_from_slab_middle_A": [{"Se": 0.01}, {"S": 0.01}]}, "ground_state": {"method": "r²SCAN+rVV10", "program": "dft", "energy_above_hull_meV_per_atom": 14, "magnetic_order": "none"}, "notes_on_the_results": {"notes": ["Those differ slightly, which adds to the error of any difference between the runs, and can by itself fail a check.", "Another cut of this face gives 0.19 J/m², as the mean of its two sides.", "The remaining notes are on the crystal's structure and ground state.", "At its size, the gap in r²SCAN+rVV10 is typically 20 to 40% too narrow, by our tests, and can be under half the real one."]}, "run_times": {"this_property": ["The learned potential PET-OMat, first guess at the structure, which DFT may not use (12 atoms): 14 s on 4 vCPUs (AMD EPYC).", "The learned potential PET-OMat, screening and relaxations of candidate slabs (at most 128 atoms, 15 faces): 8.1 min on 16 vCPUs (AMD EPYC).", "r²SCAN+rVV10 single point, 4 runs (24 atoms, 81 k-points, cell with vacuum): 8 to 13 s each on 16 vCPUs (AMD EPYC), summing to 42 s.", "r²SCAN+rVV10 single point, 5 runs (12 atoms): from 6 s (25 k-points, cell with vacuum) to 22 s (162 k-points) on 4 vCPUs, summing to 79 s.", "r²SCAN+rVV10 relaxation in a fixed cell, 4 runs (49 k-points, cell with vacuum): from 5 s (12 atoms, 2 steps) to 13 s (24 atoms, 2 steps) on 16 vCPUs (AMD EPYC), summing to 36 s.", "r²SCAN+rVV10 single point with band energies, 2 runs (24 atoms, 81 k-points, bands at 19 k-points, cell with vacuum): 21 to 23 s each on 16 vCPUs (Intel Xeon).", "r²SCAN+rVV10 single point with band energies (12 atoms, 144 k-points, bands at 1 k-point): 18 s on 4 vCPUs (Intel Xeon).", "HSE06 single point with band energies (12 atoms, 144 k-points, bands at 2 k-points): 63 s on 16 vCPUs (AMD EPYC).", "HSE06 single point (12 atoms, 144 k-points): 2.7 min on 16 vCPUs (AMD EPYC).", "HSE06 single point, 2 runs (12 atoms, 25 k-points, cell with vacuum): 12 to 15 s each on 16 vCPUs (AMD EPYC).", "Together these used 3.9 vCPU-hours.", "These runs were for 2 cuts of its faces together."]}}